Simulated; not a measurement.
{"formula": "CaPt4Sn", "space_group": "F-43m", "property": "Mössbauer parameters", "of": {"nucleus": "119Sn"}, "method": {"name": "r²SCAN", "program": "dft", "known_error": "In our tests its isomer shifts missed 27 measured ones by 0.12 mm/s on average, and its splittings were typically a quarter off, and too large for tin(II)."}, "notes": ["The parameters are for atoms at rest. Velocities are for the γ ray of 23.87 keV.", "The isomer shift is against CaSnO₃ or SnO₂, from the density at the nucleus by a straight line that is fitted to the measured shifts of 27 sites. How well it ranks similar crystals hasn't been tested.", "The values leave out spin–orbit coupling."], "values": {"sites": {"Sn": {"isomer_shift_mm_per_s": 2.66, "quadrupole_splitting_mm_per_s": 0}}}, "structure": {"cell": {"a": 7.609}, "sites": [["Ca", "4a", 0, 0, 0], ["Pt", "16e", 0.6248, 0.6248, 0.6248], ["Sn", "4c", 0.25, 0.25, 0.25]], "relaxed_in": "r²SCAN", "starting_structure": "a calculated one from the Alexandria database"}, "ground_state": {"method": "r²SCAN", "program": "dft", "energy_above_hull_meV_per_atom": 114, "magnetic_order": "none"}, "notes_on_the_results": {"notes": ["By Löwdin's projections, Sn's valence shell holds 1.64 s and 2.39 p electrons. These counts move charge from anions to cations, so they compare only between sites with like neighbours, and to about 0.03 electron. In a few test crystals an s electron was worth about +3.6 mm/s of shift, and a p electron −0.4."]}, "run_times": {"this_property": ["r²SCAN single point with electric field gradients, 2 runs (6 atoms): 17 s (12×12×12 k-mesh) and 26 s (15×15×15 k-mesh) on 4 vCPUs (AMD EPYC).", "r²SCAN single point (6 atoms, 9×9×9 k-mesh): 11 s on 4 vCPUs (AMD EPYC).", "Together these used 3.6 vCPU-minutes."]}}